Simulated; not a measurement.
{"formula": "LiPd2Pb", "space_group": "Fm-3m", "property": "Bader charges", "method": {"name": "r²SCAN, with Bader's analysis of the density", "program": "our DFT code", "known_error": "In our tests on over 100 crystals, our DFT code's and VASP's mean charges of an element differed by 0.01 e in the median, and by about 0.3 e at most, in perchlorates, where our DFT code's match a calculation with all the electrons."}, "notes": ["A Bader charge is not an oxidation state: in a salt it's usually smaller, and in an alloy it also counts how the atoms share the space.", "Our own script averages the atoms' charges, and gives any maximum of the density on a bond between two like atoms of a non-metal or metalloid to those atoms.", "Electrons between the atoms, as in an electride, count as an atom's unless the density has a maximum there.", "The values leave out spin–orbit coupling.", "The remaining notes are on the crystal's structure and ground state.", "A real form can lie above another if it is made at high pressure or temperature. DFT can also misrank two forms, as r²SCAN puts rutile above anatase, and hcp Co above bcc."], "caution": "The crystal's structure or ground state is in some doubt; see the notes after the results.", "values": {"mean_charges_e": {"Li": 0.86, "Pd": -0.57, "Pb": 0.27}, "mean_basin_volumes_Å3": {"Li": 3.4, "Pd": 21.1, "Pb": 20.9}}, "structure": {"cell": {"a": 6.432}, "sites": [["Li", "4a", 0, 0, 0], ["Pd", "8c", 0.25, 0.25, 0.25], ["Pb", "4b", 0.5, 0.5, 0.5]], "relaxed_in": "r²SCAN", "starting_structure": "a measured one from the Crystallography Open Database"}, "ground_state": {"method": "r²SCAN", "program": "our DFT code", "energy_above_hull_meV_per_atom": 7, "magnetic_order": "none"}, "notes_on_the_results": {"notes": ["The remaining notes are on the crystal's structure and ground state.", "The crystal lies 7 meV per atom above another structure of this formula, one from OQMD in space group I4/mmm."]}, "run_times": {"this_property": ["Our DFT code, r²SCAN single point with Bader charges (4 atoms, 15×15×15 k-mesh): 8 s on 4 vCPUs (AMD EPYC)."]}}